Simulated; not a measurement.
{"formula": "Ga3HfBr7", "space_group": "Cm", "property": "effective masses", "method": {"name": "r²SCAN+rVV10 without spin–orbit coupling or phonons, as the bare bands' conductivity masses, averaged over each edge's carriers at 300 K", "program": "The DFT code and BoltzTraP2 26.3.1", "known_error": "In our tests against HSE06 with spin–orbit coupling, r²SCAN's mean masses were 8% off for the electrons of 12 semiconductors and 13% off for the holes of nine, which were mostly too light."}, "notes": ["A carrier's mass is the harmonic mean over directions.", "The distance to the next band is the least at one k-point, among the states within 0.1 eV of the edge.", "Coordinates of k are in the reciprocal axes of the conventional cell.", "The remaining notes are on the crystal's structure and ground state.", "The gap of a halide in r²SCAN+rVV10 is typically 25 to 35% too narrow, by our tests."], "caution": "Some of these results are doubtful; see the notes after them.", "values": {"electron_mass_mₑ": 2.0, "electron_masses_by_direction_mₑ": {"along b": 0.99, "at 17° from a": 3.1, "at 17° from the normal to the ab plane": 6.8}, "electron_density_of_states_mass_mₑ": 5.2, "effective_density_of_conduction_states_at_300_K_per_cm3": 3e+20, "conduction_bottom_at": "near k = (0.44, 0.54, −0.33)", "distance_to_the_next_conduction_band_eV": 0.12, "hole_mass_mₑ": 1.5, "hole_masses_by_direction_mₑ": {"at 3° from c": 0.62, "along b": 3.3, "at 3° from the normal to the bc plane": 7.7}, "hole_density_of_states_mass_mₑ": 3.0, "effective_density_of_valence_states_at_300_K_per_cm3": 1.3e+20, "valence_top_at": "Γ", "distance_to_the_next_valence_band_eV": 0.39}, "structure": {"cell": {"a": 10.205, "b": 10.286, "c": 6.972, "beta": 111.79}, "sites": [["Ga", "2a", 0, 0, 0], ["Ga", "4b", 0.0554, 0.2447, 0.4654], ["Hf", "2a", 0.5667, 0, -0.0362], ["Br", "2a", 0.0675, 0, 0.677], ["Br", "2a", 0.4194, 0, 0.1925], ["Br", "2a", 0.7089, 0, 0.7093], ["Br", "4b", 0.2357, 0.3192, 0.1737], ["Br", "4b", 0.4036, 0.1809, 0.7294]], "relaxed_in": "r²SCAN+rVV10", "starting_structure": "a calculated one from the Alexandria database"}, "ground_state": {"method": "r²SCAN+rVV10", "program": "dft", "energy_above_hull_meV_per_atom": 80, "magnetic_order": "none"}, "notes_on_the_results": {"notes": ["With spin–orbit coupling the valence top is at a point near k = (0.25, 0.04, 0.02), so the holes' masses may differ from these.", "The remaining notes are on the crystal's structure and ground state.", "The crystal's relaxation moved far from the starting structure.", "The crystal's strongest bonds, judged by their lengths, formed layers before its relaxation, and now form a three-dimensional network."]}, "run_times": {"this_property": ["r²SCAN+rVV10 single point with band energies, 5 runs (11 atoms, 36 k-points): from 6 s (bands at 52 k-points) to 60 s (bands at 320 k-points) on 16 vCPUs, summing to 2.4 min.", "r²SCAN+rVV10 single point with band energies (11 atoms, 36 k-points, bands at 2 k-points): 23 s on 4 vCPUs (Intel Xeon).", "BoltzTraP2, band interpolation and Boltzmann transport (11 atoms, 5 bands, 558 irreducible k-points): 5 s on 4 vCPUs (AMD EPYC).", "Together these used 40 vCPU-minutes."]}}